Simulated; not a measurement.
{"formula": "Sr2FeTaO6", "space_group": "Fm-3m", "property": "Bader charges", "method": {"name": "r²SCAN+U (U = 2.5 eV on Fe), with Bader's analysis of the density", "program": "our DFT code", "known_error": "In our tests on over 100 crystals, our DFT code's and VASP's mean charges of an element differed by 0.01 e in the median, and by about 0.3 e at most, in perchlorates, where our DFT code's match a calculation with all the electrons."}, "notes": ["A Bader charge is not an oxidation state: in a salt it's usually smaller, and in an alloy it also counts how the atoms share the space.", "Our own script averages the atoms' charges, and gives any maximum of the density on a bond between two like atoms of a non-metal or metalloid to those atoms.", "The values leave out spin–orbit coupling.", "The remaining notes are on the crystal's structure and ground state.", "In our tests on oxides, the gap in r²SCAN with a U missed measured ones by 0.5 eV on average, and was about as often too wide as too narrow.", "r²SCAN+U can choose the wrong magnetic order, or give one to a crystal that really has none."], "caution": "The crystal's structure or ground state is in some doubt; see the notes after the results.", "values": {"mean_charges_e": {"Sr": 1.64, "Fe": 1.97, "Ta": 2.97, "O": -1.37}, "mean_basin_volumes_Å3": {"Sr": 16.1, "Fe": 7.2, "Ta": 8.7, "O": 13.0}}, "structure": {"cell": {"a": 7.959}, "sites": [["Sr", "8c", 0.25, 0.25, 0.25], ["Fe", "4a", 0, 0, 0], ["Ta", "4b", 0.5, 0.5, 0.5], ["O", "24e", 0.252, 0, 0]], "relaxed_in": "r²SCAN+U (U = 2.5 eV on Fe)", "starting_structure": "a calculated one from the Materials Project"}, "ground_state": {"method": "r²SCAN+U", "program": "our DFT code", "energy_above_hull_meV_per_atom": 7, "magnetic_order": "antiferromagnetic"}, "notes_on_the_results": {"notes": ["The remaining notes are on the crystal's structure and ground state.", "The crystal lies 7 meV per atom above another structure of this formula, one from the Materials Project in space group P2_1/c."]}, "run_times": {"this_property": ["Our DFT code, r²SCAN+U single point with Bader charges (20 atoms, 196 k-points, spin-polarised): 28 s on 16 vCPUs (Intel Xeon)."]}}